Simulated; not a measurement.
{"formula": "PdIn2Sn2", "space_group": "I4_1/amd", "property": "optical response and colour of a metal", "method": {"name": "r²SCAN", "program": "dft", "known_error": "In our tests on 21 metals, its reflectance near 633 nm missed the measured one by 4 percentage points in the median, but by 19 to 28 in copper, TiN and AuAl₂, and in an earlier test by 38 in VN."}, "notes": ["The spectrum is that of independent particles, without local fields or spin–orbit coupling. The free electrons' damping isn't calculated, but taken as 0.1 eV. The transitions between bands are smeared by 0.1 eV, and their lifetimes, which would smooth peaks and dips, are left out.", "A reflectance is a flat surface's at normal incidence, and the colour is that of its mirror reflection in daylight. They and ε are means over polarisations. The film is free-standing and has that mean ε, and the sunlight is AM1.5G. The sphere is far smaller than the wavelength, and a value for a range is a mean over photon energy.", "The lowest plasmon is taken as the first energy at which ε₁ rises through zero with an ε₂ under 2, or under 5 if that zero is sharp. The strongest peak of energy loss can lie far higher. Over 8 eV ε₁ often grazes zero, so the plasmon can be many eV wide, and another zero could have counted. Its energy hasn't been tested against measurement.", "The remaining notes are on the crystal's structure and ground state.", "r²SCAN puts grey tin, the reference for Sn, about 0.1 eV per atom too far below white tin, the metal (against the real difference in Mehl et al., arXiv:2010.07168). So a metal's formation energy can be about 0.1 eV too high for each Sn atom, as our fit to measured intermetallics also finds, with a wide scatter. That changes its energy above the hull only where elemental Sn is a competing phase."], "structure": {"origin_choice": 2, "cell": {"a": 4.69, "c": 22.388}, "sites": [["Pd", "4a", 0, 0.75, 0.125], ["In", "8e", 0, 0.25, 0.0608], ["Sn", "8e", 0, 0.25, 0.2035]], "relaxed_in": "r²SCAN", "starting_structure": "a calculated one from the Alexandria database"}, "values": {"unscreened_plasma_energy_of_free_electrons_eV": 5.71, "least_unscreened_plasma_energy_over_polarisations_eV": 4.83, "polarisation_of_plasmon_and_onset": "across c", "lowest_plasmon_eV": 11.94, "interband_onset_eV": null, "reflectance_percent": {"450 nm": 75, "550 nm": 77, "633 nm": 74, "650 nm": 74}, "permittivity_at_633_nm": {"ε1": -21, "ε2": 30}, "interband_ε2": {"0.5 eV": 141, "0.75 eV": 68, "1 eV": 47, "1.25 eV": 48, "1.5 eV": 45, "2 eV": 29, "3 eV": 9.8, "5 eV": 4.3}, "plasmonic_quality_−ε1/ε2_at_633_nm": 0.7, "colour_CIELAB": {"L*": 90, "a*": -1, "b*": 1, "C*": 1}, "sunlight_absorbed_by_an_opaque_piece_percent": 23, "daylight_through_a_10_nm_film_percent": 15, "width_of_hyperbolic_range_eV": 0.0, "absorption_of_a_small_sphere_in_water_um2_per_um3": {"400 to 700 nm": 9.6, "700 to 1350 nm": 2.6}, "mean_interband_ε2_from_800_to_2500_nm": 61}, "ground_state": {"method": "r²SCAN", "program": "dft", "energy_above_hull_meV_per_atom": 166, "magnetic_order": "none"}, "notes_on_the_results": {"notes": ["The free electrons' plasma energy is 5.71 eV (6.1 across c and 4.8 along c). The plasmon is given for light polarised across c, where the crystal conducts best. With the transitions between bands, the lowest plasmon lies at 11.94 eV, where that polarisation's ε₁ rises through zero and ε₂, with the free electrons' part, is 0.47.", "For light polarised across c, the ε₂ of the transitions between bands is already over 1 at 0.3 eV, the lowest energy that is looked at, so no onset is given. A clear window, in which it stays under 1 just above the plasmon, is looked for only where the plasmon lies under 5 eV.", "At 633 nm, depending on the polarisation, it reflects 73% across c and 76% along c, a contrast of 3 points.", "The absorption of a small sphere of it in water has no strong, clear peak between 0.5 and 5 eV, but rises to 100 μm² per μm³ by 5 eV. The sphere's plasmon needs ε₁ near −3.5 and a small ε₂."]}, "run_times": {"this_property": ["r²SCAN single point with independent-particle optics (10 atoms, 243 k-points, 153 bands, k·p interpolation between the k-points): 71 s on 4 vCPUs (AMD EPYC)."]}}